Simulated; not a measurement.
{"formula": "AgInTeSe", "space_group": "Cc", "property": "Bader charges", "method": {"name": "r²SCAN+rVV10, with Bader's analysis of the density", "program": "our DFT code", "known_error": "In our tests on over 100 crystals, our DFT code's and VASP's mean charges of an element differed by 0.01 e in the median, and by about 0.3 e at most, in perchlorates, where our DFT code's match a calculation with all the electrons."}, "notes": ["A Bader charge is not an oxidation state: in a salt it's usually smaller, and in an alloy it also counts how the atoms share the space.", "Our own script averages the atoms' charges, and gives any maximum of the density on a bond between two like atoms of a non-metal or metalloid to those atoms.", "The values leave out spin–orbit coupling.", "The remaining notes are on the crystal's structure and ground state.", "The ground state's two gaps alone don't show whether spin–orbit coupling has inverted the bands.", "r²SCAN+rVV10 puts Cu's and Ag's filled d levels too high, so such a compound's gap is typically 0.6 to 1.1 eV too narrow, and can close.", "With spin–orbit coupling a gap in r²SCAN+rVV10 is usually too narrow, unless the bands are inverted, so it needn't be nearer the real one than the gap without."], "structure": {"cell": {"a": 8.888, "b": 8.899, "c": 7.527, "beta": 125.23}, "sites": [["Ag", "4a", 0, 0.1396, 0], ["In", "4a", 0.0198, 0.383, 0.4984], ["Te", "4a", 0.135, 0.1214, 0.7482], ["Se", "4a", 0.1362, 0.3796, 0.2495]], "relaxed_in": "r²SCAN+rVV10", "starting_structure": "a calculated one from the Open Quantum Materials Database"}, "values": {"mean_charges_e": {"Ag": 0.24, "In": 0.99, "Te": -0.49, "Se": -0.73}, "mean_basin_volumes_Å3": {"Ag": 24.7, "In": 22.9, "Te": 40.9, "Se": 33.1}}, "ground_state": {"method": "r²SCAN+rVV10", "program": "our DFT code", "energy_above_hull_meV_per_atom": 7, "magnetic_order": "none"}, "run_times": {"this_property": ["Our DFT code, r²SCAN+rVV10 single point with Bader charges (8 atoms, 180 k-points): 47 s on 4 vCPUs (Intel Xeon)."]}}